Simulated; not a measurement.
{"formula": "In", "space_group": "I4/mmm", "property": "dilute substitutional solute", "of": {"solute": "Cu"}, "method": {"name": "r²SCAN supercell, relaxed in a fixed cell and corrected for its strain", "program": "dft", "known_error": "In pure non-magnetic metals, plain r²SCAN missed 22 measured heats of solution by 0.13 eV on average and up to 0.5, 32 changes of volume by 0.6 Å³ and up to 3.8, with transition metals' the worst, and 18 bindings with a vacancy by 0.07 eV and up to 0.2, and all three heats at saturation were 0.3 to 0.7 eV too high."}, "notes": ["One atom of Cu took the place of one of In in a supercell of 48 atoms that repeats every 9.3 Å, and the atoms were relaxed in the fixed cell.", "No site between the atoms was calculated. Each relaxation kept its starting symmetry, so a lower form with less would have been missed. Zero-point motion and the entropy of vibrations are left out."], "structure": {"cell": {"a": 3.286, "c": 4.872}, "sites": [["In", "2a", 0, 0, 0]], "relaxed_in": "r²SCAN", "starting_structure": "a measured one from the Crystallography Open Database"}, "values": {"replaces": "In", "heat_of_solution_from_its_element_eV": 0.77, "heat_of_solution_at_saturation_eV": 1.01, "change_of_volume_Å3_per_solute_atom": -17.6, "strongest_binding_with_a_neighbouring_vacancy_eV": null}, "ground_state": {"method": "r²SCAN", "program": "dft", "energy_above_hull_meV_per_atom": 0, "magnetic_order": "none"}, "notes_on_the_results": {"notes": ["With a vacancy of In at 3.37 Å, a check fails. Of the 24 atoms over 5.7 Å away, it moves 16 by more than the 0.5 Å that is allowed. The largest such move is In's 1.52 Å, so the supercell may be too small for it, or the crystal unstable. With the atom put back, the supercell doesn't return to the crystal's state, but stays 0.45 eV above it. So any figure below for the binding energy is only as calculated, and doesn't count as a value.", "Its heat of solution is 0.77 eV, counted from fcc Cu (space group Fm-3m). At saturation the heat is 1.01 eV, with a chemical potential, counted from the element at 0 K, of −0.24 eV for Cu, in equilibrium with solid CuIn₂ (structure by analogy). That heat depends on how stable solid CuIn₂ really is, for which only a predicted structure was used. The higher that is, the less dissolves.", "Relaxing moves the nearest atoms: 12 In by 0.08 to 0.29 Å inwards. By the cell's stress and the host's bulk modulus, each atom of Cu would shrink the crystal by 17.6 Å³, or 67% of a mean atom's volume. For the fixed cell's strain, 0.02 eV has been taken off its energy there. For so large a misfit, larger cells changed the heats by up to 0.2 eV in our tests. The Cu has next to no moment.", "Its binding energy with a vacancy of In at 3.37 Å is 0.68 eV, so they attract. There the Cu moves 0.88 Å away from the empty site. With other neighbours it is −0.14 eV for In at 3.29 Å. Each is counted from the solute and the vacancy in cells of their own, with every cell corrected for its strain."]}, "run_times": {"this_property": ["Choice of a supercell: 3 s on 16 vCPUs (Intel Xeon).", "r²SCAN single point, 3 runs (1 atom, 6,144 k-points): 31 to 36 s each on 4 vCPUs (AMD EPYC), summing to 1.7 min.", "r²SCAN single point, 10 runs: from 32 s (48 atoms, 18 k-points, spin-polarised) to 2.8 min (47 atoms, 128 k-points) on 16 vCPUs (AMD EPYC), summing to 15 min.", "r²SCAN relaxation in a fixed cell, 8 runs (18 k-points): from 26 s (47 atoms, 5 steps) to 2.9 min (48 atoms, 19 steps) on 16 vCPUs (AMD EPYC), summing to 11 min.", "Together these used 7.1 vCPU-hours.", "Its runs, timed or not, include those on the perfect crystal, but not any shared ones behind its elements' energies and its competing phases."]}}